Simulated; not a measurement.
{"formula": "Sr2PdMoO6", "space_group": "C2/m", "property": "band gap", "method": {"name": "HSE06, without phonons or spin–orbit coupling, but for the values that name the coupling", "program": "dft", "known_error": "We have no test on such crystals, and in our tests on nine compounds of Pd, Pt or Ir without moments, none an oxide, fluoride or chloride, HSE06 missed the measured gap by 0.3 eV on average, either way."}, "notes": ["HSE06's band edges were sought on its k-mesh, at points where the ground state's bands lie at or near their edges, and where its own levels pointed to a narrower gap. So a place that symmetry doesn't fix is usually taken from those bands, and is only rough.", "Coordinates of k are in the reciprocal axes of the conventional cell."], "structure": {"cell": {"a": 10.469, "b": 5.418, "c": 5.2, "beta": 112.91}, "sites": [["Sr", "4i", 0.2329, 0, 0.7151], ["Pd", "2a", 0, 0, 0], ["Mo", "2d", 0, 0.5, 0.5], ["O", "4i", 0.3201, 0, 0.2248], ["O", "8j", 0.0637, 0.2497, 0.3089]], "relaxed_in": "r²SCAN", "starting_structure": "a calculated one from the Alexandria database"}, "values": {"band_gap_eV": 2.46, "gap_type": "indirect", "valence_top_at": "near k = (0.02, 0.52, −0.5)", "conduction_bottom_at": "Γ", "least_direct_gap_eV": 2.64, "least_direct_gap_at": "zone-boundary point k = (0.5, 0.5, −0.5)", "band_gap_with_spin_orbit_eV": 2.46}, "ground_state": {"method": "r²SCAN", "program": "dft", "energy_above_hull_meV_per_atom": 103, "band_gap_eV": 1.19, "magnetic_order": "none"}, "notes_on_the_results": {"notes": ["Spin–orbit coupling doesn't change the gap in r²SCAN on this structure, and so is taken not to change HSE06's."]}, "run_times": {"this_property": ["HSE06 single point with band energies (10 atoms, 135 k-points, bands at 8 k-points): 21 s on 16 vCPUs (AMD EPYC).", "r²SCAN+SOC single point with band energies (10 atoms, 72 k-points, with a search for the band edges over many further k-points): 11 s on 16 vCPUs (AMD EPYC).", "Together these used 8.5 vCPU-minutes.", "Of these, the runs added for a study of the band edges with spin–orbit coupling (methods run: r²SCAN+SOC) used 2.9 vCPU-minutes.", "A calculation may also rest on runs that weren't added for it."]}}